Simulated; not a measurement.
{"formula": "NiIrAs6", "space_group": "C2/m", "property": "relaxed structure and formation energy", "method": {"name": "r²SCAN", "program": "dft", "known_error": "On compounds other than oxides and halides in our tests, it missed measured formation enthalpies by 0.06 eV per atom and volumes by 1.6% on average. Its competing phases and elements may have used any of our builds. Put on one zero, their energies agreed within 0.13 meV per atom in nine of ten, but about one magnetic run in fifty ended in another state."}, "notes": ["A learned potential took the relaxation's first steps, and DFT finished it. No distortion of lower symmetry was looked for, except any that an order of spins or orbitals brings, so the crystal may be unstable against one.", "The values with spin–orbit coupling rest on a further run, with no atom moved. All the others leave it out.", "The hull is built from a list of measured and predicted phases of these elements, in the same method. Most of those were relaxed by a learned potential and then loosely by DFT, which in a few left the potential's cell as it was.", "In our tests the cohesive energies of 22 transition metals missed by 0.4 eV per atom on average, and a compound carries its elements' errors in proportion.", "The states at the Fermi level are averaged over about 0.1 eV.", "A label such as As1 counts that element's sites, in the structure's order.", "The formation energy is relative to ferromagnetic fcc Ni, fcc Ir and black As (not its usual form).", "Our list of phases has no other structure of this formula, so none was compared."], "structure": {"cell": {"a": 11.935, "b": 8.438, "c": 8.43, "beta": 134.98}, "sites": [["Ni", "4e", 0.25, 0.25, 0], ["Ir", "4f", 0.25, 0.25, 0.5], ["As", "4i", 0.1495, 0, 0.2924], ["As", "4i", 0.1546, 0, 0.0035], ["As", "8j", 0.0046, 0.353, 0.852], ["As", "8j", 0.1473, 0.1531, 0.6521]], "relaxed_in": "r²SCAN", "before_relaxation": {"source": "a calculated one from the Alexandria database", "space_group": "C2/m", "cell": {"a": 12.034, "b": 8.513, "c": 8.51, "beta": 134.91}, "sites": [["Ni", "4e", 0.25, 0.25, 0], ["Ir", "4f", 0.25, 0.25, 0.5], ["As", "4i", 0.1495, 0, 0.2931], ["As", "4i", 0.1546, 0, 0.0019], ["As", "8j", 0.0046, 0.3518, 0.852], ["As", "8j", 0.1484, 0.1529, 0.6532]]}}, "values": {"formation_energy_eV_per_atom": -0.313, "energy_above_hull_meV_per_atom": 40, "cohesive_energy_eV_per_atom": 3.94, "band_gap_eV": 0.0, "states_at_fermi_level_per_eV_per_atom": 0.38, "unenhanced_sommerfeld_coefficient_mJ_per_K2_per_mol_of_atoms": 0.91, "density_g_per_cm3": 7.75, "volume_Å3_per_atom": 18.77, "magnetic_order": "none", "formation_energy_with_spin_orbit_eV_per_atom": -0.31, "band_gap_with_spin_orbit_eV": 0.0, "states_at_fermi_level_with_spin_orbit_per_eV_per_atom": 0.38, "dimensions_of_bonding": 3, "is_polar": false, "nearest_neighbours_Å": {"Ni–As": 2.39, "Ir–As": 2.45}, "neighbours": {"Ni": "6 As (4 at 2.39 and 2 at 2.41 Å) [NiAs₆ octahedron, angles 83 to 97°]", "Ir": "6 As (2 at 2.45 and 4 at 2.46 Å) [IrAs₆ octahedron, angles 83 to 97°]", "As1": "2 Ir at 2.45 Å and 2 As at 2.48 and 2.57 Å", "As2": "2 Ni at 2.41 Å and 2 As at 2.48 and 2.57 Å", "As3": "1 Ni at 2.39 Å, 1 Ir at 2.46 Å and 2 As at 2.48 and 2.58 Å", "As4": "1 Ni at 2.39 Å, 1 Ir at 2.46 Å and 2 As at 2.49 and 2.58 Å"}, "lowest_mixture_of_other_formulas": [{"formula": "IrAs3", "space_group": "Im-3", "share_of_atoms": 0.5, "formation_energy_eV_per_atom": -0.495, "structure_is_from": "the Materials Project"}, {"formula": "NiAs2", "space_group": "Pnnm", "share_of_atoms": 0.375, "formation_energy_eV_per_atom": -0.28, "structure_is_from": "the Materials Project"}, {"formula": "As", "share_of_atoms": 0.125}], "energy_above_that_mixture_meV_per_atom": 40}, "notes_on_the_results": {"notes": ["Through its 6 As, Ni shares corners with 2 Ni (Ni–As–Ni 122°) and 4 Ir. Through its 6 As, Ir shares corners with 4 Ni and 2 Ir (Ir–As–Ir 119°).", "The relaxed crystal is itself among the listed phases, one from Alexandria.", "No lower state came from starting with parallel or opposed spins. The first, coarse run had moments, which died in the relaxation."]}, "run_times": {"relaxation_and_ground_state": ["The learned potential PET-OMat, first guess at the structure, which DFT may not use (16 atoms): 17 s on 4 vCPUs (Intel Xeon).", "r²SCAN single point, 3 runs (16 atoms): from 39 s (32 k-points, spin-polarised) to 47 s (105 k-points, light settings) on 4 vCPUs (Intel Xeon), summing to 2.1 min.", "r²SCAN single point, 10 runs: from 11 s (16 atoms, 126 k-points, light settings) to 97 s (32 atoms, 54 k-points, spin-polarised, light settings) on 16 vCPUs (Intel Xeon), summing to 6.7 min.", "r²SCAN relaxation, 2 runs (16 atoms, 5×5×5 k-mesh, spin-polarised, 7 steps): 56 to 77 s each on 16 vCPUs (Intel Xeon).", "r²SCAN single point with band energies (16 atoms, 180 k-points, bands at 244 k-points): 91 s on 16 vCPUs (Intel Xeon).", "r²SCAN single point with density of states (16 atoms, 4×4×4 k-mesh, 8×8×8 k-mesh for the density of states): 25 s on 16 vCPUs (Intel Xeon).", "r²SCAN+SOC single point with density of states (16 atoms, 4×4×4 k-mesh, 8×8×8 k-mesh for the density of states): 2.8 min on 16 vCPUs (Intel Xeon).", "Together these used 3.8 vCPU-hours."]}}